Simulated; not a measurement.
{"formula": "In3CrF6", "space_group": "Fm-3m", "property": "magnetocrystalline anisotropy and orbital moments", "method": {"name": "r²SCAN with spin–orbit coupling, in the projected form, by second variation", "program": "dft", "known_error": "On insulators with first-row d³ or high-spin d⁵ ions in our tests, it missed the measured anisotropy by up to 0.35 meV per magnetic atom. On eight of those in the DFT code, second variation missed by up to 0.13 meV, which was half of that crystal's measured value, and gave the wrong sign for one with a tiny anisotropy. r²SCAN has no unique form for spins that can tilt. On 60 random magnets with small cells, in the DFT code but with older PAW data and coarser k-meshes, the spin–orbit part in its multicollinear form, which we trust less, differed from the projected form's by a median of 21%, and had the other sign for 6. In the projected form, second variation came within 10% of self-consistent runs for 56 of the 58 of those that had both."}, "notes": ["In the calculated order, spins are opposed in half of the Cr–Cr pairs at 6.29 Å and in all at 8.89 Å. The real crystal's pattern can be another.", "Spin–orbit coupling is added to the collinear state by second variation. In r²SCAN the spin moments within atomic spheres are Cr ±2.41 μB. This calculation leaves out the U, so its moments and gap differ from the ground state's. Without spin–orbit coupling, and on a rough k-mesh, the gap is about 2.0 eV.", "The anisotropy is for 0 K, and includes the dipolar energy. We haven't tested the orbital moments against measurements.", "The remaining notes are on the crystal's structure and ground state.", "In our tests on five chlorides and bromides, the gap in r²SCAN with a U was up to 1.5 eV too narrow. We have tested no fluoride, whose gap may be several eV too narrow.", "r²SCAN+U can choose the wrong magnetic order, or give one to a crystal that really has none."], "caution": "Some of these results are doubtful; see the notes after them.", "structure": {"cell": {"a": 8.894}, "sites": [["In", "4a", 0, 0, 0], ["In", "8c", 0.25, 0.25, 0.25], ["Cr", "4b", 0.5, 0.5, 0.5], ["F", "24e", 0.2846, 0, 0]], "relaxed_in": "r²SCAN+U (U = 1 eV on Cr)", "starting_structure": "a calculated one from the Alexandria database"}, "values": {"anisotropy_constant_MJ_per_m3": -0.014, "anisotropy_energy_meV_per_magnetic_atom": -0.016, "easy_plane_at_right_angles_to": "[1 1 −1]", "direction_is_clear_of_the_known_error": false, "orbital_moments_μB": {"spins along [1 1 −1]": {"Cr": -0.025}, "spins along [1 −1 0]": {"Cr": -0.025}}}, "ground_state": {"method": "r²SCAN+U", "program": "dft", "energy_above_hull_meV_per_atom": 94, "magnetic_order": "antiferromagnetic"}, "notes_on_the_results": {"notes": ["The spins come out lying in the plane at right angles to [1 1 −1]. Along [1 1 −1] they cost 0.0156 meV per magnetic atom more, so K = −0.0142 MJ/m³. K is less than semilocal functionals usually miss by in an insulator, so which direction is easier isn't settled. The order has less symmetry than the crystal, and this is for the domain whose spins are reversed by the shortest step along [110] and kept by that along [011].", "In meV per magnetic atom, the energy along [1 −1 0] less that along [1 1 −1] is made of −0.0003 from spin–orbit coupling in second variation and −0.0153 from the dipolar fields between the atoms (without a sample's shape). Half the change in each element's spin–orbit energy is In +0.0000, Cr −0.0001, F −0.0001. That splits what two elements cause together equally between them, and would add up to the first part if second order were exact.", "Orbital moments are means over a site's atoms, projected on orthogonalised (Löwdin) atomic orbitals, in second variation, and positive where parallel to the atom's spin.", "The dipolar part is summed over the spin density of the run without spin–orbit coupling. It leaves out each atom's field on itself, taking an atom to be all the points that lie nearest to it.", "In its projected form, r²SCAN sees the spin density only along the direction that is being tested, so a tilt of the spins away from that direction has no exchange field.", "The finest k-mesh has 256 points, with a smearing of 0.05 eV. The directions are compared by their free energies at that smearing. The PAW data and the cutoff, of 627 eV, are the defaults of the DFT code.", "The remaining notes are on the crystal's structure and ground state.", "Another structure of this formula, one from Alexandria in space group R-3, lies 73 meV per atom below the crystal."]}, "run_times": {"this_property": ["r²SCAN single point (20 atoms, 32 k-points, spin-polarised): 9 s on 4 vCPUs (Intel Xeon).", "NumPy and SciPy, dipolar sum over the spin density: 8 s on 4 vCPUs (Intel Xeon).", "r²SCAN single point with force-theorem magnetic anisotropy, continued from the converged state, 2 runs (20 atoms, 32 k-points, spin-polarised): 43 s and 89 s (256-point k-mesh for the non-self-consistent bands) on 4 vCPUs (Intel Xeon).", "Together these used 9.9 vCPU-minutes."]}}